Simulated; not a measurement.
{"formula": "Na2In2TeS3", "space_group": "C2", "property": "relaxed structure and formation energy", "method": {"name": "r²SCAN+rVV10", "program": "dft"}, "notes": ["A learned potential took the relaxation's first steps, and DFT finished it. No distortion of lower symmetry was looked for, except any that an order of spins or orbitals brings, so the crystal may be unstable against one.", "The values with spin–orbit coupling rest on a further run, with no atom moved. All the others leave it out.", "The hull is built from a list of measured and predicted phases of these elements, in the same method. Most of those were relaxed by a learned potential and then loosely by DFT, which in a few left the potential's cell as it was.", "A label such as S1 counts that element's sites, in the structure's order.", "The formation energy is relative to bcc Na, fcc In, trigonal Te and orthorhombic S₈.", "Our list of phases has no other structure of this formula, so none was compared.", "The gap in r²SCAN+rVV10 is typically 20 to 30% too narrow, by our tests."], "structure": {"cell": {"a": 11.767, "b": 6.619, "c": 6.823, "beta": 122.55}, "sites": [["Na", "4c", 0.1575, 0, 0.8795], ["In", "4c", 0.1295, 0.5453, 0.391], ["Te", "2a", 0, 0.3013, 0], ["S", "2b", 0, 0.7577, 0.5], ["S", "4c", 0.2502, 0.2932, 0.7053]], "relaxed_in": "r²SCAN+rVV10", "before_relaxation": {"source": "a calculated one from the Open Quantum Materials Database", "space_group": "C2", "cell": {"a": 12.707, "b": 6.459, "c": 6.604, "beta": 118.77}, "sites": [["Na", "4c", 0.147, 0, 0.8697], ["In", "4c", 0.1291, 0.5447, 0.3901], ["Te", "2a", 0, 0.2987, 0], ["S", "2b", 0, 0.7546, 0.5], ["S", "4c", 0.2498, 0.2927, 0.7061]]}}, "values": {"formation_energy_eV_per_atom": -0.959, "energy_above_hull_meV_per_atom": 64, "cohesive_energy_eV_per_atom": 3.37, "band_gap_eV": 2.25, "gap_is_direct": true, "least_direct_gap_eV": 2.25, "density_g_per_cm3": 3.7, "volume_Å3_per_atom": 28.0, "magnetic_order": "none", "formation_energy_with_spin_orbit_eV_per_atom": -0.958, "band_gap_with_spin_orbit_eV": 2.21, "least_direct_gap_with_spin_orbit_eV": 2.21, "dimensions_of_bonding": 3, "is_polar": true, "nearest_neighbours_Å": {"In–S": 2.46, "Na–S": 2.75, "In–Te": 2.77}, "neighbours": {"Na": "3 S (1 at 2.75 and 2 at 2.79 Å), 2 Te at 3.12 and 3.88 Å, 2 Na at 3.81 Å and 1 In at 3.84 Å", "In": "3 S (1 at 2.46, 1 at 2.47 and 1 at 2.48 Å) and 1 Te at 2.77 Å [InS₃Te tetrahedron, angles 102 to 122°]", "Te": "2 In at 2.77 Å (109° apart) and 4 Na (2 at 3.12 and 2 at 3.88 Å)", "S1": "2 In at 2.46 Å (110° apart) and 2 Na at 2.75 Å", "S2": "2 In at 2.47 and 2.48 Å (111° apart) and 2 Na at 2.79 Å"}, "lowest_mixture_of_other_formulas": [{"formula": "NaInS2", "space_group": "R-3m", "share_of_atoms": 0.75, "formation_energy_eV_per_atom": -1.121, "structure_is_from": "the Materials Project"}, {"formula": "NaInTe2", "space_group": "I4/mcm", "share_of_atoms": 0.25, "formation_energy_eV_per_atom": -0.729, "structure_is_from": "the Materials Project"}], "energy_above_that_mixture_meV_per_atom": 64}, "notes_on_the_results": {"notes": ["Through its 2 Te and 3 S, Na shares edges with 2 Na and 1 In, and corners with 5 Na (Na–S/Te–Na 100 to 149°) and 8 In. Through its 1 Te and 3 S, In shares an edge with 1 Na, and corners with 8 Na and 4 In (In–S/Te–In 109 to 111°).", "No moments survive from a start with parallel spins.", "The band gap is direct, at Γ."], "on_the_method": {"known_error": "On compounds with a large volume per atom in our tests, it missed measured formation enthalpies by 0.06 eV per atom and volumes by 1.7% on average. Its competing phases and elements may have used any of our builds. Put on one zero, their energies agreed within 0.13 meV per atom in nine of ten, but about one magnetic run in fifty ended in another state."}}, "run_times": {"relaxation_and_ground_state": ["The learned potential PET-MAD, first guess at the structure, which DFT may not use (8 atoms): 11 s on 4 vCPUs (Intel Xeon).", "r²SCAN+rVV10 single point, 3 runs (8 atoms): from 6 s (3×3×3 k-mesh) to 30 s (48 k-points, spin-polarised) on 4 vCPUs (Intel Xeon), summing to 50 s.", "r²SCAN+rVV10 relaxation (8 atoms, 48 k-points, 7 steps): 15 s on 16 vCPUs (Intel Xeon).", "r²SCAN+rVV10 single point with band energies (8 atoms, 48 k-points, bands at 90 k-points): 11 s on 16 vCPUs (Intel Xeon).", "r²SCAN+rVV10 single point with band energies (8 atoms, 48 k-points, bands at 5 k-points): 12 s on 4 vCPUs (Intel Xeon).", "r²SCAN+rVV10+SOC single point with band energies (8 atoms, 3×3×3 k-mesh, bands at 9 k-points): 5 s on 16 vCPUs (AMD EPYC).", "Together these used 13 vCPU-minutes."]}}